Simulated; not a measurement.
{"formula": "GdB12", "space_group": "Fm-3m", "property": "surface energy and work function", "of": {"face": "(1 0 0)", "terminations": ["4 B, with 4 B at 1.22 Å beneath it as cut", "GdB4, with 4 B at 1.27 Å beneath it as cut"]}, "method": {"name": "r²SCAN on a slab", "program": "dft", "known_error": "In our r²SCAN tests on four faces of Fe and Ni, work functions were 0.25 to 1.0 eV too low, and Fe's mean surface energy matched measurement; other magnets' are untested."}, "notes": ["The slab was started in the crystal's magnetic order, and no other was tried at the face.", "The surface stress is rough: in our test on one face of a metal, it went from 0.8 to 1.9 N/m with the mesh and the thickness.", "The moments are sizes, for each element's outermost atoms, however deep those lie. Each is within a sphere whose radius is about 0.4 of its atom's shortest bond, so a change in that bond at the face changes the value by that alone.", "The cut breaks 28.4 B–B (1.79 Å) and 28.4 Gd–B (2.79 Å) bonds per nm², for the two new faces together.", "The slab's two sides differ, so its energy and stress are their means, and any pair of numbers is in the order of the terminations.", "The slab is bare and stoichiometric. A learned potential (PET-OMat, with Tb for Gd) chose its cut and starting positions, from which r²SCAN relaxed it, with its middle held. A reconstruction may have been missed, and no other thickness was tried.", "The remaining notes are on the crystal's structure and ground state.", "r²SCAN can choose the wrong magnetic order in a metal."], "values": {"mean_surface_energy_J_per_m2": 2.74, "work_function_eV": [5.23, 3.64], "mean_tensile_surface_stress_averaged_over_directions_N_per_m": 2.2, "outer_atoms_move_out_from_slab_middle_A": [{"B": -0.17}, {"B": {"least": -0.26, "greatest": 0.04}, "Gd": -0.07}], "moment_within_spheres_of_topmost_atoms_μB": [{"Gd": 6.94}, {"Gd": 6.94}], "their_moment_within_spheres_in_the_crystal_μB": [{"Gd": 6.96}, {"Gd": 6.96}]}, "structure": {"cell": {"a": 7.509}, "sites": [["Gd", "4a", 0, 0, 0], ["B", "48i", 0.5, 0.1688, 0.1688]], "relaxed_in": "r²SCAN", "starting_structure": "a calculated one from the Materials Project", "slab": {"atoms": 78, "thickness_A": 11.3, "surface_cell": {"a": 5.31, "b": 10.62, "gamma": 90.0}}}, "ground_state": {"method": "r²SCAN", "program": "dft", "energy_above_hull_meV_per_atom": 14, "magnetic_order": "antiferromagnetic"}, "notes_on_the_results": {"notes": ["Relaxing forms new B–B bonds of 1.69 Å in place of severed ones."]}, "run_times": {"this_property": ["The learned potential PET-OMat, first guess at the structure, which DFT may not use (26 atoms): 10 s on 4 vCPUs (AMD EPYC).", "The learned potential PET-OMat, screening and relaxations of candidate slabs, 6 runs: from 8 s (at most 96 atoms) to 6.5 min (at most 200 atoms, 3 faces) on 16 vCPUs (AMD EPYC), summing to 15 min.", "r²SCAN relaxation in a fixed cell, 4 runs (spin-polarised, cell with vacuum): from 43 s (52 atoms, 49 k-points, 6 steps) to 9.0 min (104 atoms, 16 k-points, 15 steps) on 16 vCPUs, summing to 19 min.", "r²SCAN single point, 7 runs (spin-polarised): from 17 s (26 atoms, 968 k-points) to 6.7 min (104 atoms, 36 k-points, cell with vacuum) on 16 vCPUs, summing to 21 min.", "Together these used 15 vCPU-hours.", "These runs were for 4 cuts of its faces together."]}}